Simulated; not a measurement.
{"formula": "C10H7BrN2O2", "space_group": "P-1", "property": "effective masses", "method": {"name": "r²SCAN+rVV10 without spin–orbit coupling or phonons, as the bare bands' conductivity masses, averaged over each edge's carriers at 300 K", "program": "The DFT code and BoltzTraP2 26.3.1"}, "notes": ["A carrier's mass is the harmonic mean over directions.", "The distance to the next band is the least at one k-point, among the states within 0.1 eV of the edge.", "Values are capped at 50 mₑ. A heavier mass is only rough, and the interpolation's noise can make it far too light.", "Coordinates of k are in the reciprocal axes of the conventional cell."], "caution": "The crystal's structure or ground state is in some doubt; see the notes after the results.", "values": {"electron_mass_mₑ": 5.0, "electron_masses_by_direction_mₑ": {"at 11° from a": 2.5, "at 8° from b": 6.0, "at 2° from the normal to the ab plane": "over 50"}, "electron_density_of_states_mass_mₑ": 4.9, "effective_density_of_conduction_states_at_300_K_per_cm3": 2.7e+20, "conduction_bottom_at": "zone-boundary point k = (0.5, 0.5, 0.5)", "distance_to_the_next_conduction_band_eV": 0.08, "hole_mass_mₑ": 6.6, "hole_masses_by_direction_mₑ": {"at 6° from the normal to the ac plane": 2.7, "at 4° from [101]": 12, "at 23° from the normal to the bc plane": "over 50"}, "hole_density_of_states_mass_mₑ": 8.3, "effective_density_of_valence_states_at_300_K_per_cm3": 6e+20, "valence_top_at": "zone-boundary point k = (0.5, 0.5, 0)", "distance_to_the_next_valence_band_eV": 0.27}, "structure": {"cell": {"a": 5.851, "b": 7.409, "c": 11.299, "alpha": 76.85, "beta": 77.7, "gamma": 86.46}, "sites": [["C", "2i", 0.0237, 0.4482, 0.3583], ["C", "2i", 0.024, 0.9485, 0.7349], ["C", "2i", 0.0455, 0.6184, 0.1476], ["C", "2i", 0.0638, 0.1177, 0.1358], ["C", "2i", 0.0822, 0.4402, 0.7312], ["C", "2i", 0.1479, 0.9485, 0.3128], ["C", "2i", 0.2569, 0.396, 0.327], ["C", "2i", 0.2793, 0.5631, 0.1169], ["C", "2i", 0.349, 0.9491, 0.2129], ["C", "2i", 0.3852, 0.4505, 0.2066], ["H", "2i", 0.0763, 0.5968, 0.5483], ["H", "2i", 0.1457, 0.8764, 0.4073], ["H", "2i", 0.1987, 0.9187, 0.6885], ["H", "2i", 0.2262, 0.2125, 0.9093], ["H", "2i", 0.2623, 0.3953, 0.7068], ["H", "2i", 0.3778, 0.6129, 0.0237], ["H", "2i", 0.4335, 0.5929, 0.8172], ["O", "2i", 0.29, 0.054, 0.1039], ["O", "2i", 0.4581, 0.1215, 0.7888], ["N", "2i", 0.0446, 0.778, 0.9431], ["N", "2i", 0.0661, 0.2694, 0.9397], ["Br", "2i", 0.4003, 0.2461, 0.4527]], "relaxed_in": "r²SCAN+rVV10", "starting_structure": "a measured one from the Crystallography Open Database"}, "ground_state": {"method": "r²SCAN+rVV10", "program": "dft", "energy_above_hull_meV_per_atom": 346, "magnetic_order": "none"}, "notes_on_the_results": {"notes": ["Electrons, whose edge lies at the zone-boundary point k = (0.5, 0.5, 0.5): 2.45 mₑ at 11° from a, 5.97 at 8° from b and 53 at 2° from the normal to the ab plane, with a harmonic mean of 5.05. Their density-of-states mass, with all bands and valleys, is 4.89 mₑ. At the edge's own wavevector, the next band lies 0.30 eV higher. Among the states within 0.1 eV of the edge, that vertical distance falls to about 0.08 eV.", "Holes, whose edge lies at the zone-boundary point k = (0.5, 0.5, 0): 2.74 mₑ at 6° from the normal to the ac plane, 12.3 at 4° from [101] and 130 at 23° from the normal to the bc plane, with a harmonic mean of 6.60. Their density-of-states mass, with all bands and valleys, is 8.27 mₑ. At the edge's own wavevector, the next band lies 0.51 eV lower. Among the states within 0.1 eV of the edge, that vertical distance falls to about 0.27 eV.", "The remaining notes are on the crystal's structure and ground state.", "In our tests on crystals of molecules, so narrow a gap in r²SCAN+rVV10 was typically 25 to 40% narrower than HSE06's, which may itself be too narrow."], "on_the_method": {"known_error": "We have no test on crystals of molecules or on bands as narrow as its electrons' and holes', whose masses depend strongly on the functional, and whose real carriers often hop as small polarons."}}, "run_times": {"this_property": ["r²SCAN+rVV10 single point with band energies, 5 runs (44 atoms, 24 k-points): from 5 s (bands at 1 k-point) to 29 s (bands at 320 k-points) on 16 vCPUs (AMD EPYC), summing to 1.7 min.", "BoltzTraP2, band interpolation and Boltzmann transport (44 atoms, 4 bands, 328 irreducible k-points): 3 s on 4 vCPUs (AMD EPYC).", "Together these used 27 vCPU-minutes."]}}